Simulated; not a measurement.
{"formula": "C6H14Cl3N2NaO8", "space_group": "P-1", "property": "Bader charges", "method": {"name": "r²SCAN+rVV10, with Bader's analysis of the density", "program": "our DFT code", "known_error": "In our tests on over 100 crystals, our DFT code's and VASP's mean charges of an element differed by 0.01 e in the median, and by about 0.3 e at most, in perchlorates, where our DFT code's match a calculation with all the electrons."}, "notes": ["Sites are numbered by element in the order of the structure's list, and are given only where an element's atoms differ by 0.05 e or more.", "A Bader charge is not an oxidation state: in a salt it's usually smaller, and in an alloy it also counts how the atoms share the space.", "Our own script averages the atoms' charges, and gives any maximum of the density on a bond between two like atoms of a non-metal or metalloid to those atoms.", "The remaining notes are on the crystal's structure and ground state.", "The gap in r²SCAN+rVV10 is typically 20 to 30% too narrow, by our tests."], "structure": {"cell": {"a": 6.44, "b": 8.383, "c": 13.56, "alpha": 78.86, "beta": 80.05, "gamma": 89.18}, "sites": [["Na", "2i", 0.2445, 0.4277, 0.0165], ["C", "2i", 0.2515, 0.5769, 0.5029], ["C", "2i", 0.2635, 0.4386, 0.457], ["C", "2i", 0.2794, 0.727, 0.4335], ["C", "2i", 0.3015, 0.4575, 0.3514], ["C", "2i", 0.3159, 0.7328, 0.33], ["C", "2i", 0.339, 0.8941, 0.2564], ["O", "2i", 0.0806, 0.5348, 0.8779], ["O", "2i", 0.142, 0.2756, 0.7789], ["O", "2i", 0.1444, 0.1552, 0.0538], ["O", "2i", 0.1757, 0.8249, 0.7344], ["O", "2i", 0.1709, 0.9554, 0.2326], ["O", "2i", 0.268, 0.8973, 0.963], ["O", "2i", 0.4227, 0.6256, 0.0726], ["O", "2i", 0.4775, 0.0484, 0.7761], ["N", "2i", 0.215, 0.5673, 0.604], ["N", "2i", 0.3283, 0.5999, 0.2881], ["H", "2i", 0.0283, 0.2037, 0.7735], ["H", "2i", 0.0586, 0.8982, 0.7287], ["H", "2i", 0.0978, 0.4458, 0.84], ["H", "2i", 0.1211, 0.6351, 0.8285], ["H", "2i", 0.1626, 0.0965, 0.1217], ["H", "2i", 0.1284, 0.8702, 0.9494], ["H", "2i", 0.2025, 0.0776, 0.0108], ["H", "2i", 0.1949, 0.4578, 0.6527], ["H", "2i", 0.2082, 0.6701, 0.6337], ["H", "2i", 0.266, 0.2072, 0.7782], ["H", "2i", 0.2964, 0.893, 0.7343], ["H", "2i", 0.3577, 0.9345, 0.8966], ["H", "2i", 0.3683, 0.7293, 0.0408], ["H", "2i", 0.389, 0.6185, 0.1468], ["Cl", "2i", 0.2295, 0.251, 0.5354], ["Cl", "2i", 0.2644, 0.9053, 0.4785], ["Cl", "2i", 0.3158, 0.2886, 0.2949]], "relaxed_in": "r²SCAN+rVV10", "starting_structure": "a measured one from the Crystallography Open Database"}, "values": {"mean_charges_e": {"Na": 0.9, "C": 0.67, "O": -1.27, "N": -1.31, "H": 0.61, "Cl": -0.21}, "charges_of_unlike_sites_e": {"C1": 0.64, "C2": 0.14, "C3": 0.11, "C4": 0.75, "C5": 0.59, "C6": 1.78, "O1": -1.29, "O2": -1.25, "O3": -1.27, "O4": -1.23, "O5": -1.27, "O6": -1.26, "O7": -1.3, "O8": -1.28, "H1": 0.62, "H2": 0.62, "H3": 0.63, "H4": 0.63, "H5": 0.63, "H6": 0.63, "H7": 0.63, "H8": 0.49, "H9": 0.5, "H10": 0.62, "H11": 0.62, "H12": 0.63, "H13": 0.63, "H14": 0.62}, "mean_basin_volumes_Å3": {"Na": 9.0, "C": 7.1, "O": 19.6, "N": 15.4, "H": 2.1, "Cl": 27.5}}, "ground_state": {"method": "r²SCAN+rVV10", "program": "our DFT code", "energy_above_hull_meV_per_atom": 167, "magnetic_order": "none"}, "run_times": {"this_property": ["Our DFT code, r²SCAN+rVV10 single point with Bader charges (68 atoms, 72 k-points): 50 s on 16 vCPUs (AMD EPYC)."]}}